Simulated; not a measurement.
{"series": "Ions by the loss of I from IrOₙI, in the gas", "what_changes": "the number of O ligands, n", "about": "These values are gathered from the members' own records, and the series may have further members that aren't given here. A pair of members is compared in the methods that have both. The methods disagree on it if two put it in opposite orders, each by more than any stated margin, and it's otherwise too close to tell if one is within that margin. Signs are counted likewise. A percentage is null where the mean size is within the margin. Agreement between methods doesn't show that they're right.", "quantities": [{"quantity": "the threshold at 0 K of dissociative attachment, with the electron on what is lost, in eV", "methods_and_checks": ["A threshold is the least energy that an electron has to bring for the parts at rest, with no barrier or resonance calculated, and a negative one means that the step gives out energy. Single points in PySCF, in a triple-zeta basis with diffuse functions (quadruple zeta for CCSD(T)), on ωB97X-D3(BJ) structures, with a shared spin–orbit shift and, unless the value is vertical, zero-point energy. A member may never have been made. Each ion has the lowest form that any start reached. Other isomers weren't searched for, and may lie lower. Thresholds of attachment aren't checked against measurements."], "members": [{"member": "e⁻ + IrI → Ir + I⁻", "ωB97M-V": -0.35, "PBE0-D3(BJ)": -0.37, "r²SCAN-D4": -0.25, "B2GP-PLYP-D3(BJ)": -0.3, "CCSD(T)": -0.38}, {"member": "e⁻ + IrOI → IrO + I⁻", "note": "The methods disagree on the spin of IrOI: the triplet is lower in PBE0-D3(BJ), by up to 0.02 eV. The relaxed IrOI is taken as the singlet in every method. The methods disagree on the spin of IrO: the doublet is lower in r²SCAN-D4, by up to 0.04 eV. The relaxed IrO is taken as the quartet in every method. Its own record has more doubts.", "ωB97M-V": -0.3, "PBE0-D3(BJ)": -0.16, "r²SCAN-D4": 0.09, "B2GP-PLYP-D3(BJ)": -0.02, "CCSD(T)": 0.04}, {"member": "e⁻ + IrO2I → IrO2 + I⁻", "ωB97M-V": -0.58, "PBE0-D3(BJ)": -0.34, "r²SCAN-D4": -0.15, "B2GP-PLYP-D3(BJ)": -0.16, "CCSD(T)": -0.38}], "agreement": {"margin": 0.05, "all methods": {"on_each_member's_sign": {"agree": 2, "disagree": 1}, "on_each_pair's_order": {"agree": 1, "disagree": 1, "too_close_to_tell": 1}}, "PBE0-D3(BJ) against ωB97M-V": {"on_each_member's_sign": {"agree": 3, "disagree": 0}, "on_each_pair's_order": {"agree": 1, "disagree": 0, "too_close_to_tell": 2}, "mean_difference": 0.12, "mean_absolute_difference_as_percent_of_the_mean_size": 32.5, "mean_absolute_difference_in_changes_between_members_as_percent_of_their_mean_size": 92.9}, "r²SCAN-D4 against ωB97M-V": {"on_each_member's_sign": {"agree": 2, "disagree": 1}, "on_each_pair's_order": {"agree": 1, "disagree": 1, "too_close_to_tell": 1}, "mean_difference": 0.307, "mean_absolute_difference_as_percent_of_the_mean_size": 74.8, "mean_absolute_difference_in_changes_between_members_as_percent_of_their_mean_size": 117.9}, "B2GP-PLYP-D3(BJ) against ωB97M-V": {"on_each_member's_sign": {"agree": 2, "disagree": 0, "too_close_to_tell": 1}, "on_each_pair's_order": {"agree": 1, "disagree": 1, "too_close_to_tell": 1}, "mean_difference": 0.25, "mean_absolute_difference_as_percent_of_the_mean_size": 61.0, "mean_absolute_difference_in_changes_between_members_as_percent_of_their_mean_size": 132.1}, "CCSD(T) against ωB97M-V": {"on_each_member's_sign": {"agree": 2, "disagree": 0, "too_close_to_tell": 1}, "on_each_pair's_order": {"agree": 1, "disagree": 0, "too_close_to_tell": 2}, "mean_difference": 0.17, "mean_absolute_difference_as_percent_of_the_mean_size": 46.3, "mean_absolute_difference_in_changes_between_members_as_percent_of_their_mean_size": 132.1}}}, {"quantity": "the threshold at 0 K of dissociative ionisation, in eV", "methods_and_checks": ["A threshold is the least energy that an electron has to bring for the parts at rest, with no barrier or resonance calculated, and a negative one means that the step gives out energy. Single points in PySCF, in a triple-zeta basis with diffuse functions (quadruple zeta for CCSD(T)), on ωB97X-D3(BJ) structures, with a shared spin–orbit shift and, unless the value is vertical, zero-point energy. A member may never have been made. Each ion has the lowest form that any start reached. Other isomers weren't searched for, and may lie lower. The check that follows covers only the members that are marked as within it. On 16 measured thresholds of dissociative ionisation (of halomethanes, three hydrides and three carbonyls), ωB97M-V is off by a mean of 0.25 eV (2.1%), which passes the limit of 3% that was set beforehand, as do its trends."], "members": [{"member": "e⁻ + IrI → Ir⁺ + I + 2 e⁻", "note": "The methods disagree on the spin of Ir⁺: the triplet is lower in ωB97M-V, by up to 0.13 eV. The relaxed Ir⁺ is taken as the quintet in every method. The spin–orbit shift, which is only rough for a transition metal's ions, is 0.26 eV for this value.", "ωB97M-V": 11.44, "PBE0-D3(BJ)": 11.46, "r²SCAN-D4": 11.6, "B2GP-PLYP-D3(BJ)": 11.42, "CCSD(T)": 11.23}, {"member": "e⁻ + IrOI → IrO⁺ + I + 2 e⁻", "note": "The methods disagree on the spin of IrOI: the triplet is lower in PBE0-D3(BJ), by up to 0.02 eV. The relaxed IrOI is taken as the singlet in every method. CCSD(T) is unsure, since its triples move it by 0.63 eV for this value. Its own record has more doubts.", "ωB97M-V": 11.99, "PBE0-D3(BJ)": 12.09, "r²SCAN-D4": 12.24, "B2GP-PLYP-D3(BJ)": 12.35, "CCSD(T)": 12.25}, {"member": "e⁻ + IrO2I → IrO2⁺ + I + 2 e⁻", "note": "The spin–orbit shift, which is only rough for a transition metal's ions, is 0.37 eV for this value.", "ωB97M-V": 12.98, "PBE0-D3(BJ)": 13.2, "r²SCAN-D4": 13.25, "B2GP-PLYP-D3(BJ)": 12.96, "CCSD(T)": 12.9}], "agreement": {"margin": 0.05, "all methods": {"on_each_member's_sign": {"agree": 3, "disagree": 0}, "on_each_pair's_order": {"agree": 3, "disagree": 0}}, "PBE0-D3(BJ) against ωB97M-V": {"on_each_member's_sign": {"agree": 3, "disagree": 0}, "on_each_pair's_order": {"agree": 3, "disagree": 0}, "mean_difference": 0.113, "mean_absolute_difference_as_percent_of_the_mean_size": 0.9, "mean_absolute_difference_in_changes_between_members_as_percent_of_their_mean_size": 13.0}, "r²SCAN-D4 against ωB97M-V": {"on_each_member's_sign": {"agree": 3, "disagree": 0}, "on_each_pair's_order": {"agree": 3, "disagree": 0}, "mean_difference": 0.227, "mean_absolute_difference_as_percent_of_the_mean_size": 1.9, "mean_absolute_difference_in_changes_between_members_as_percent_of_their_mean_size": 7.1}, "B2GP-PLYP-D3(BJ) against ωB97M-V": {"on_each_member's_sign": {"agree": 3, "disagree": 0}, "on_each_pair's_order": {"agree": 3, "disagree": 0}, "mean_difference": 0.107, "mean_absolute_difference_as_percent_of_the_mean_size": 1.1, "mean_absolute_difference_in_changes_between_members_as_percent_of_their_mean_size": 24.7}, "CCSD(T) against ωB97M-V": {"on_each_member's_sign": {"agree": 3, "disagree": 0}, "on_each_pair's_order": {"agree": 3, "disagree": 0}, "mean_difference": -0.01, "mean_absolute_difference_as_percent_of_the_mean_size": 1.5, "mean_absolute_difference_in_changes_between_members_as_percent_of_their_mean_size": 30.5}}}, {"quantity": "the threshold at 0 K of dissociative attachment, with the electron on what remains, in eV", "methods_and_checks": ["A threshold is the least energy that an electron has to bring for the parts at rest, with no barrier or resonance calculated, and a negative one means that the step gives out energy. Single points in PySCF, in a triple-zeta basis with diffuse functions (quadruple zeta for CCSD(T)), on ωB97X-D3(BJ) structures, with a shared spin–orbit shift and, unless the value is vertical, zero-point energy. A member may never have been made. Each ion has the lowest form that any start reached. Other isomers weren't searched for, and may lie lower. Thresholds of attachment aren't checked against measurements."], "members": [{"member": "e⁻ + IrI → Ir⁻ + I", "ωB97M-V": 1.18, "PBE0-D3(BJ)": 1.19, "r²SCAN-D4": 1.17, "B2GP-PLYP-D3(BJ)": 1.11, "CCSD(T)": 0.91}, {"member": "e⁻ + IrOI → IrO⁻ + I", "note": "The methods disagree on the spin of IrOI: the triplet is lower in PBE0-D3(BJ), by up to 0.02 eV. The relaxed IrOI is taken as the singlet in every method. In ωB97M-V, IrOI is a mixture of spins (⟨S²⟩ is 0.40, against 0.00 for a pure singlet), and no energy is corrected for that.", "ωB97M-V": 0.74, "PBE0-D3(BJ)": 0.84, "r²SCAN-D4": 0.88, "B2GP-PLYP-D3(BJ)": 0.87, "CCSD(T)": 0.79}, {"member": "e⁻ + IrO2I → IrO2⁻ + I", "ωB97M-V": -1.16, "PBE0-D3(BJ)": -0.83, "r²SCAN-D4": -0.65, "B2GP-PLYP-D3(BJ)": -0.68, "CCSD(T)": -1.04}], "agreement": {"margin": 0.05, "all methods": {"on_each_member's_sign": {"agree": 3, "disagree": 0}, "on_each_pair's_order": {"agree": 3, "disagree": 0}}, "PBE0-D3(BJ) against ωB97M-V": {"on_each_member's_sign": {"agree": 3, "disagree": 0}, "on_each_pair's_order": {"agree": 3, "disagree": 0}, "mean_difference": 0.147, "mean_absolute_difference_as_percent_of_the_mean_size": 14.3, "mean_absolute_difference_in_changes_between_members_as_percent_of_their_mean_size": 13.7}, "r²SCAN-D4 against ωB97M-V": {"on_each_member's_sign": {"agree": 3, "disagree": 0}, "on_each_pair's_order": {"agree": 3, "disagree": 0}, "mean_difference": 0.213, "mean_absolute_difference_as_percent_of_the_mean_size": 21.4, "mean_absolute_difference_in_changes_between_members_as_percent_of_their_mean_size": 22.2}, "B2GP-PLYP-D3(BJ) against ωB97M-V": {"on_each_member's_sign": {"agree": 3, "disagree": 0}, "on_each_pair's_order": {"agree": 3, "disagree": 0}, "mean_difference": 0.18, "mean_absolute_difference_as_percent_of_the_mean_size": 22.1, "mean_absolute_difference_in_changes_between_members_as_percent_of_their_mean_size": 23.5}, "CCSD(T) against ωB97M-V": {"on_each_member's_sign": {"agree": 3, "disagree": 0}, "on_each_pair's_order": {"agree": 3, "disagree": 0}, "mean_difference": -0.0333, "mean_absolute_difference_as_percent_of_the_mean_size": 14.3, "mean_absolute_difference_in_changes_between_members_as_percent_of_their_mean_size": 16.7}}}]}